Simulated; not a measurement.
{"series": "A free film of a compound in the phase polar orthorhombic (Pca2₁) with (001) faces, 6 layers of cations thick, at +3% biaxial strain, bare", "what_changes": "the compound", "about": "These values are gathered from the members' own records, and the series may have further members that aren't given here. A pair of members is compared in the methods that have both. The methods disagree on it if two put it in opposite orders, each by more than any stated margin, and it's otherwise too close to tell if one is within that margin. Signs are counted likewise. A percentage is null where the mean size is within the margin. Agreement between methods doesn't show that they're right.", "quantities": [{"quantity": "the film's energy over the compound's usual crystal, in meV per cation", "methods_and_checks": ["Single points, in VASP unless another code is named, on r²SCAN+rVV10 structures that the learned potential PET-MAD searched, at 0 K with static nuclei. One-shot HSE06 is HSE06's energy and levels on r²SCAN+rVV10's orbitals, without self-consistency. r²SCAN+rVV10's bare surface energies, as means over Wulff shapes, against 17 measured on oxides, nearly all by calorimetry on powders: 28% off on average (our mark is 25%), and 7 are too large in size; the changes between them are 79% off (mark 50%), and 37 of 49 go the right way. This missed our marks. The measurements disagree too: monoclinic ZrO2 has 3.45 J/m² by its heat of solution (Radha et al., 2009), and 1.93 by that of adsorbing water (Drazin and Castro, 2015). r²SCAN+rVV10's shifts of the outer atoms, against 18 from diffraction on TiO2, Al2O3, MgO and ZnO: 64% off on average (our mark is 40%), and 12 are too large in size; 16 of 18 have the right sign. This missed our marks. A search with twice the effort, from another seed, found a lower form, by over 0.02 J/m², in 0 of 40 bare films that keep their phase. The largest gain was 0.00 J/m², or 0% of their mean surface energy. The records give the forms so found, but a film with no such start may have missed as much."], "members": [{"member": "HfO2", "note": "It has left its phase, as it was cut, and its middle fits the monoclinic (P2₁/c) crystal.", "r²SCAN+rVV10": 637.7, "r²SCAN": 564.6, "PBEsol": 526.1, "LDA": 603.7, "one-shot HSE06": 528.8, "HSE06": 527.6}, {"member": "ZrO2", "note": "It has left its phase, as it was cut, and its middle fits the monoclinic (P2₁/c) crystal.", "r²SCAN+rVV10": 574.4, "r²SCAN": 505.2, "PBEsol": 475.7, "LDA": 554.6, "one-shot HSE06": 481.9, "HSE06": 481.1}, {"member": "Hf0.5Zr0.5O2", "note": "It has left its phase, as it was cut, and its middle fits the monoclinic (P2₁/c) crystal.", "r²SCAN+rVV10": 602.4, "r²SCAN": 531.1, "PBEsol": 498.1, "LDA": 576.7, "one-shot HSE06": 502.3, "HSE06": 501.3}], "agreement": {"margin": 3.0, "all methods": {"on_each_member's_sign": {"agree": 3, "disagree": 0}, "on_each_pair's_order": {"agree": 3, "disagree": 0}}, "r²SCAN against r²SCAN+rVV10": {"on_each_member's_sign": {"agree": 3, "disagree": 0}, "on_each_pair's_order": {"agree": 3, "disagree": 0}, "mean_difference": -71.2, "mean_absolute_difference_as_percent_of_the_mean_size": 11.8, "mean_absolute_difference_in_changes_between_members_as_percent_of_their_mean_size": 6.2}, "PBEsol against r²SCAN+rVV10": {"on_each_member's_sign": {"agree": 3, "disagree": 0}, "on_each_pair's_order": {"agree": 3, "disagree": 0}, "mean_difference": -105.0, "mean_absolute_difference_as_percent_of_the_mean_size": 17.3, "mean_absolute_difference_in_changes_between_members_as_percent_of_their_mean_size": 20.4}, "LDA against r²SCAN+rVV10": {"on_each_member's_sign": {"agree": 3, "disagree": 0}, "on_each_pair's_order": {"agree": 3, "disagree": 0}, "mean_difference": -26.5, "mean_absolute_difference_as_percent_of_the_mean_size": 4.4, "mean_absolute_difference_in_changes_between_members_as_percent_of_their_mean_size": 22.4}, "one-shot HSE06 against r²SCAN+rVV10": {"on_each_member's_sign": {"agree": 3, "disagree": 0}, "on_each_pair's_order": {"agree": 3, "disagree": 0}, "mean_difference": -101.0, "mean_absolute_difference_as_percent_of_the_mean_size": 16.6, "mean_absolute_difference_in_changes_between_members_as_percent_of_their_mean_size": 25.9}, "HSE06 against r²SCAN+rVV10": {"on_each_member's_sign": {"agree": 3, "disagree": 0}, "on_each_pair's_order": {"agree": 3, "disagree": 0}, "mean_difference": -101.0, "mean_absolute_difference_as_percent_of_the_mean_size": 16.8, "mean_absolute_difference_in_changes_between_members_as_percent_of_their_mean_size": 26.5}}}, {"quantity": "the film's gap, in eV", "methods_and_checks": ["Single points, in VASP unless another code is named, on r²SCAN+rVV10 structures that the learned potential PET-MAD searched, at 0 K with static nuclei. One-shot HSE06 is HSE06's energy and levels on r²SCAN+rVV10's orbitals, without self-consistency. The crystals' ionisation energies in HSE06, one-shot or self-consistent, against 9 from photoemission on oxides and GaN: 7% off on average (our mark is 10%), and 3 are too large in size; the changes between them are 71% off (mark 50%), and 24 of 27 go the right way. This missed our marks. A search with twice the effort, from another seed, found a lower form, by over 0.02 J/m², in 0 of 40 bare films that keep their phase. The largest gain was 0.00 J/m², or 0% of their mean surface energy. The records give the forms so found, but a film with no such start may have missed as much. One-shot gaps are wider than self-consistent ones by 10% in TiO2, 32% in CeO2, and within 5% of them in our other compounds that had both."], "members": [{"member": "HfO2", "note": "It has left its phase, as it was cut, and its middle fits the monoclinic (P2₁/c) crystal.", "r²SCAN+rVV10": 4.15, "one-shot HSE06": 5.34, "HSE06": 5.2}, {"member": "ZrO2", "note": "It has left its phase, as it was cut, and its middle fits the monoclinic (P2₁/c) crystal.", "r²SCAN+rVV10": 3.95, "one-shot HSE06": 5.11, "HSE06": 4.99}, {"member": "Hf0.5Zr0.5O2", "note": "It has left its phase, as it was cut, and its middle fits the monoclinic (P2₁/c) crystal.", "r²SCAN+rVV10": 3.95, "one-shot HSE06": 5.13, "HSE06": 5.0}], "agreement": {"margin": 0.05, "all methods": {"on_each_member's_sign": {"agree": 3, "disagree": 0}, "on_each_pair's_order": {"agree": 2, "disagree": 0, "too_close_to_tell": 1}}, "one-shot HSE06 against r²SCAN+rVV10": {"on_each_member's_sign": {"agree": 3, "disagree": 0}, "on_each_pair's_order": {"agree": 2, "disagree": 0, "too_close_to_tell": 1}, "mean_difference": 1.18, "mean_absolute_difference_as_percent_of_the_mean_size": 29.3, "mean_absolute_difference_in_changes_between_members_as_percent_of_their_mean_size": 15.0}, "HSE06 against r²SCAN+rVV10": {"on_each_member's_sign": {"agree": 3, "disagree": 0}, "on_each_pair's_order": {"agree": 2, "disagree": 0, "too_close_to_tell": 1}, "mean_difference": 1.05, "mean_absolute_difference_as_percent_of_the_mean_size": 26.1, "mean_absolute_difference_in_changes_between_members_as_percent_of_their_mean_size": 5.0}}}, {"quantity": "the vacuum's level beside the polarisation's negative face, over that beside its positive one, in eV", "methods_and_checks": ["Single points, in VASP unless another code is named, on r²SCAN+rVV10 structures that the learned potential PET-MAD searched, at 0 K with static nuclei. One-shot HSE06 is HSE06's energy and levels on r²SCAN+rVV10's orbitals, without self-consistency. It hasn't been checked against measurements. A search with twice the effort, from another seed, found a lower form, by over 0.02 J/m², in 0 of 40 bare films that keep their phase. The largest gain was 0.00 J/m², or 0% of their mean surface energy. The records give the forms so found, but a film with no such start may have missed as much."], "members": [{"member": "HfO2", "note": "It has left its phase, as it was cut, and its middle fits the monoclinic (P2₁/c) crystal.", "r²SCAN+rVV10": 0.0, "r²SCAN": 0.0, "PBEsol": 0.0, "LDA": 0.0}, {"member": "ZrO2", "note": "It has left its phase, as it was cut, and its middle fits the monoclinic (P2₁/c) crystal.", "r²SCAN+rVV10": 0.01, "r²SCAN": 0.01, "PBEsol": 0.01, "LDA": 0.01}, {"member": "Hf0.5Zr0.5O2", "note": "It has left its phase, as it was cut, and its middle fits the monoclinic (P2₁/c) crystal.", "r²SCAN+rVV10": 0.0, "r²SCAN": 0.0, "PBEsol": 0.0, "LDA": 0.0}], "agreement": {"margin": 0.05, "all methods": {"on_each_member's_sign": {"agree": 0, "disagree": 0, "too_close_to_tell": 3}, "on_each_pair's_order": {"agree": 0, "disagree": 0, "too_close_to_tell": 3}}, "r²SCAN against r²SCAN+rVV10": {"on_each_member's_sign": {"agree": 0, "disagree": 0, "too_close_to_tell": 3}, "on_each_pair's_order": {"agree": 0, "disagree": 0, "too_close_to_tell": 3}, "mean_difference": 0.0, "mean_absolute_difference_as_percent_of_the_mean_size": null, "mean_absolute_difference_in_changes_between_members_as_percent_of_their_mean_size": null}, "PBEsol against r²SCAN+rVV10": {"on_each_member's_sign": {"agree": 0, "disagree": 0, "too_close_to_tell": 3}, "on_each_pair's_order": {"agree": 0, "disagree": 0, "too_close_to_tell": 3}, "mean_difference": 0.0, "mean_absolute_difference_as_percent_of_the_mean_size": null, "mean_absolute_difference_in_changes_between_members_as_percent_of_their_mean_size": null}, "LDA against r²SCAN+rVV10": {"on_each_member's_sign": {"agree": 0, "disagree": 0, "too_close_to_tell": 3}, "on_each_pair's_order": {"agree": 0, "disagree": 0, "too_close_to_tell": 3}, "mean_difference": 0.0, "mean_absolute_difference_as_percent_of_the_mean_size": null, "mean_absolute_difference_in_changes_between_members_as_percent_of_their_mean_size": null}}}]}